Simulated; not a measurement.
{"formula": "Hf2RuAl3", "space_group": "R-3m", "property": "Mössbauer parameters", "of": {"nucleus": "99Ru"}, "method": {"name": "r²SCAN", "program": "dft", "known_error": "In our tests its isomer shifts missed 11 measured ones by 0.06 mm/s on average, of a range of 1.9."}, "notes": ["The parameters are for atoms at rest. Velocities are for the γ ray of 89.4 keV. The coupling is eQVzz, for the excited level's tabulated quadrupole moment Q of +231 mb (Stone, IAEA, INDC(NDS)-0833, 2021).", "The isomer shift is against Ru metal, from the density at the nucleus by a straight line that is fitted to the measured shifts of 11 sites. Four of those are complex ions, which we calculated in salts of our own choice. We haven't compared this nucleus's calculated couplings with measured ones.", "Spin–orbit coupling is left out, which can move the gradients at and beside Hf. In our tests it moved some heavy elements' by next to nothing, and Bi's in Bi₂Se₃ by over half."], "structure": {"cell": {"a": 5.222, "c": 12.698}, "sites": [["Hf", "6c", 0, 0, 0.3715], ["Ru", "3a", 0, 0, 0], ["Al", "9d", 0.5, 0, 0.5]], "relaxed_in": "r²SCAN", "starting_structure": "a calculated one from the Alexandria database"}, "values": {"sites": {"Ru": {"isomer_shift_mm_per_s": -0.18, "quadrupole_coupling_mm_per_s": 0.32, "Vzz_1e21_V_per_m2": 4.18, "asymmetry": 0, "Vzz_axis": "along c"}}}, "ground_state": {"method": "r²SCAN", "program": "dft", "energy_above_hull_meV_per_atom": 19, "magnetic_order": "none"}, "notes_on_the_results": {"notes": ["By Löwdin's projections, Ru's d orbitals hold 7.50 electrons, and dxy + dx²−y² − (dxz + dyz)/2 − dz² is −0.10, with z along the axis of Vzz. These counts move charge from anions to cations, so they compare only between sites with like neighbours, and to about 0.03 electron. A positive imbalance makes Vzz more positive, but uneven p orbitals, which aren't counted, often outweigh it.", "The remaining notes are on the crystal's structure and ground state.", "The crystal lies 19 meV per atom above another structure of this formula, one from Alexandria in space group P6_3/mmc."]}, "run_times": {"this_property": ["r²SCAN single point with electric field gradients (6 atoms, 16×16×16 k-mesh): 10 s on 16 vCPUs (AMD EPYC).", "r²SCAN single point with electric field gradients (6 atoms, 12×12×12 k-mesh): 32 s on 4 vCPUs (Intel Xeon).", "r²SCAN single point (6 atoms, 1,024 k-points): 24 s on 4 vCPUs (Intel Xeon).", "Together these used 6.4 vCPU-minutes."]}}